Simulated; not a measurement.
{"formula": "V12ZnSn3", "space_group": "Pmmm", "property": "plasma frequency and Fermi velocity", "method": {"name": "r²SCAN", "program": "The DFT code and BoltzTraP2 26.3.1", "known_error": "In our tests on 28 metals, its plasma frequencies missed the measured ones by 13% in the median and were mostly too high, most of all in the magnets Fe and FeSn, at 1.7 and 2.6 times the measured."}, "notes": ["BoltzTraP2 interpolated the bands from 1178 irreducible k-points. The sums over the Fermi surface are at 300 K, without spin–orbit coupling, averaged over magnetic domains. The plasma frequency is Drude's, unscreened. All electrons are taken to have one mean free path λ, which isn't calculated. Correlations that make electrons heavier are left out.", "These are the figures of the magnetic order that is given, and can change much with that order.", "The remaining notes are on the crystal's structure and ground state.", "r²SCAN can give a metal moments that are too large, or that the real one lacks, and can choose the wrong order."], "caution": "The crystal's structure or ground state is in some doubt; see the notes after the results.", "structure": {"cell": {"a": 4.981, "b": 4.973, "c": 9.952}, "sites": [["V", "2m", 0, 0.2595, 0], ["V", "2n", 0, 0.2481, 0.5], ["V", "2s", 0.5, 0, 0.1206], ["V", "2s", 0.5, 0, 0.3731], ["V", "4x", 0.2537, 0.5, 0.2414], ["Zn", "1f", 0.5, 0.5, 0], ["Sn", "1h", 0.5, 0.5, 0.5], ["Sn", "2q", 0, 0, 0.2489]], "relaxed_in": "r²SCAN", "starting_structure": "a calculated one from the Alexandria database"}, "values": {"plasma_frequency_eV": 0.95, "rms_fermi_velocity_1e5_m_per_s": 1.06, "resistivity_times_mean_free_path_1e-16_ohm_m2": 61.7, "lowest_plasma_frequency_eV": 0.93, "highest_plasma_frequency_eV": 1.0, "resistivity_times_mean_free_path_along_best_axis_1e-16_ohm_m2": 56.2, "resistivity_times_mean_free_path_along_worst_axis_1e-16_ohm_m2": 68.0}, "ground_state": {"method": "r²SCAN", "program": "dft", "energy_above_hull_meV_per_atom": 21, "magnetic_order": "antiferromagnetic"}, "notes_on_the_results": {"notes": ["The plasma frequency is 1.00 eV along c, 0.94 along b and 0.93 along a, with a root mean square of 0.95. On their own k-mesh, these sums have 0.48 states per eV and atom at the Fermi level.", "The resistivity times λ is 56.2 × 10⁻¹⁶ Ω m² along c, 62.1 along b and 68.0 along a, with a harmonic mean of 61.7.", "The remaining notes are on the crystal's structure and ground state.", "In its magnetic order, a distortion strains the crystal by up to 0.6% and shifts atoms by up to 0.06 Å, which is averaged out in the structure that is given."]}, "run_times": {"this_property": ["r²SCAN single point with band energies, 7 runs (16 atoms, 360 k-points, spin-polarised): from 2.3 min to 8.2 min (both of those: bands at 393 k-points) on 16 vCPUs, summing to 34 min.", "BoltzTraP2, band interpolation and Boltzmann transport, 3 runs (16 atoms, 20 bands): from 5 s (148 irreducible k-points) to 9 s (1,178 irreducible k-points) on 4 vCPUs, summing to 19 s.", "Together these used 9.2 vCPU-hours."]}}